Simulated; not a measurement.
{"series": "dissociative adsorption, as the crystal changes (reaction: Ga(C₂H₅)₃(g) → Ga(C₂H₅)₂* + C₂H₅*; face: (111)A-2×2; cover of the other sites: none; site: two bonded surface atoms)", "what_changes": "the crystal", "about": "These values are gathered from the members' own records, and the series may have further members that aren't given here. A pair of members is compared in the methods that have both. The methods disagree on it if two put it in opposite orders, each by more than any stated margin, and it's otherwise too close to tell if one is within that margin. Signs are counted likewise. A percentage is null where the mean size is within the margin. Agreement between methods doesn't show that they're right.", "quantities": [{"quantity": "the barrier from the lowest earlier minimum on the surface to the saddle, in eV", "methods_and_checks": ["Plane-wave PAW DFT on slabs in the DFT code, with no zero-point terms. A learned potential proposed the structures, r²SCAN+rVV10 converged them, and any other method is a single point on those. This sort of step missed our check against measurements. Against 3 measured activation energies of hydrides' and HCl's sticking on Si(001) and Ge(001), with zero-point terms added and the lowest of our mechanisms for each, r²SCAN+rVV10 was off by 0.33 eV on average (98% of their mean size), and too low in each. On the same structures the error was 0.26 eV (77%) in HSE06-D3(BJ), 0.21 eV (62%) in rev-vdW-DF2, 0.19 eV (57%) in RPBE. An apparent activation energy of sticking is only a rough measure of the saddle's energy from the gas. RPBE has no dispersion term, so can put a state that dispersion binds, as it does a large adsorbed molecule, far too high. The methods' agreement is therefore also counted without it."], "members": [{"member": "GaAs, at two bonded surface atoms (bare Ga and bare As)", "r²SCAN+rVV10": 0.09, "HSE06-D3(BJ)": 0.1, "rev-vdW-DF2": 0.16, "RPBE": 0.3, "ωB97M-V": 0.18}, {"member": "InP, at two bonded surface atoms (bare In and bare P)", "note": "In its lowest product a fragment is also bonded to a further atom of the surface, and other members may have missed such a form.", "r²SCAN+rVV10": 0.11, "HSE06-D3(BJ)": 0.12, "rev-vdW-DF2": 0.16, "RPBE": 0.18, "ωB97M-V": 0.17}], "agreement": {"margin": 0.03, "all methods but RPBE": {"on_each_member's_sign": {"agree": 2, "disagree": 0}, "on_each_pair's_order": {"agree": 0, "disagree": 0, "too_close_to_tell": 1}}, "all methods": {"on_each_member's_sign": {"agree": 2, "disagree": 0}, "on_each_pair's_order": {"agree": 0, "disagree": 0, "too_close_to_tell": 1}}, "HSE06-D3(BJ) against r²SCAN+rVV10": {"on_each_member's_sign": {"agree": 2, "disagree": 0}, "on_each_pair's_order": {"agree": 0, "disagree": 0, "too_close_to_tell": 1}, "mean_difference": 0.01, "mean_absolute_difference_as_percent_of_the_mean_size": 10.0, "mean_absolute_difference_in_changes_between_members_as_percent_of_their_mean_size": null}, "rev-vdW-DF2 against r²SCAN+rVV10": {"on_each_member's_sign": {"agree": 2, "disagree": 0}, "on_each_pair's_order": {"agree": 0, "disagree": 0, "too_close_to_tell": 1}, "mean_difference": 0.06, "mean_absolute_difference_as_percent_of_the_mean_size": 60.0, "mean_absolute_difference_in_changes_between_members_as_percent_of_their_mean_size": null}, "ωB97M-V against r²SCAN+rVV10": {"on_each_member's_sign": {"agree": 2, "disagree": 0}, "on_each_pair's_order": {"agree": 0, "disagree": 0, "too_close_to_tell": 1}, "mean_difference": 0.075, "mean_absolute_difference_as_percent_of_the_mean_size": 75.0, "mean_absolute_difference_in_changes_between_members_as_percent_of_their_mean_size": null}, "RPBE against r²SCAN+rVV10": {"on_each_member's_sign": {"agree": 2, "disagree": 0}, "on_each_pair's_order": {"agree": 0, "disagree": 0, "too_close_to_tell": 1}, "mean_difference": 0.14, "mean_absolute_difference_as_percent_of_the_mean_size": 140.0, "mean_absolute_difference_in_changes_between_members_as_percent_of_their_mean_size": null}}}, {"quantity": "the largest rise on the whole way from the reactants to the products, any desorption included, in eV", "methods_and_checks": ["Plane-wave PAW DFT on slabs in the DFT code, with no zero-point terms. A learned potential proposed the structures, r²SCAN+rVV10 converged them, and any other method is a single point on those. This sort of step missed our check against measurements. Against 3 measured activation energies of hydrides' and HCl's sticking on Si(001) and Ge(001), with zero-point terms added and the lowest of our mechanisms for each, r²SCAN+rVV10 was off by 0.33 eV on average (98% of their mean size), and too low in each. On the same structures the error was 0.26 eV (77%) in HSE06-D3(BJ), 0.21 eV (62%) in rev-vdW-DF2, 0.19 eV (57%) in RPBE. An apparent activation energy of sticking is only a rough measure of the saddle's energy from the gas. RPBE has no dispersion term, so can put a state that dispersion binds, as it does a large adsorbed molecule, far too high. The methods' agreement is therefore also counted without it."], "members": [{"member": "GaAs, at two bonded surface atoms (bare Ga and bare As)", "r²SCAN+rVV10": 0.09, "HSE06-D3(BJ)": 0.1, "rev-vdW-DF2": 0.16, "RPBE": 0.74, "ωB97M-V": 0.18}, {"member": "InP, at two bonded surface atoms (bare In and bare P)", "note": "In its lowest product a fragment is also bonded to a further atom of the surface, and other members may have missed such a form.", "r²SCAN+rVV10": 0.11, "HSE06-D3(BJ)": 0.12, "rev-vdW-DF2": 0.16, "RPBE": 0.57, "ωB97M-V": 0.17}], "agreement": {"margin": 0.03, "all methods but RPBE": {"on_each_member's_sign": {"agree": 2, "disagree": 0}, "on_each_pair's_order": {"agree": 0, "disagree": 0, "too_close_to_tell": 1}}, "all methods": {"on_each_member's_sign": {"agree": 2, "disagree": 0}, "on_each_pair's_order": {"agree": 0, "disagree": 0, "too_close_to_tell": 1}}, "HSE06-D3(BJ) against r²SCAN+rVV10": {"on_each_member's_sign": {"agree": 2, "disagree": 0}, "on_each_pair's_order": {"agree": 0, "disagree": 0, "too_close_to_tell": 1}, "mean_difference": 0.01, "mean_absolute_difference_as_percent_of_the_mean_size": 10.0, "mean_absolute_difference_in_changes_between_members_as_percent_of_their_mean_size": null}, "rev-vdW-DF2 against r²SCAN+rVV10": {"on_each_member's_sign": {"agree": 2, "disagree": 0}, "on_each_pair's_order": {"agree": 0, "disagree": 0, "too_close_to_tell": 1}, "mean_difference": 0.06, "mean_absolute_difference_as_percent_of_the_mean_size": 60.0, "mean_absolute_difference_in_changes_between_members_as_percent_of_their_mean_size": null}, "ωB97M-V against r²SCAN+rVV10": {"on_each_member's_sign": {"agree": 2, "disagree": 0}, "on_each_pair's_order": {"agree": 0, "disagree": 0, "too_close_to_tell": 1}, "mean_difference": 0.075, "mean_absolute_difference_as_percent_of_the_mean_size": 75.0, "mean_absolute_difference_in_changes_between_members_as_percent_of_their_mean_size": null}, "RPBE against r²SCAN+rVV10": {"on_each_member's_sign": {"agree": 2, "disagree": 0}, "on_each_pair's_order": {"agree": 0, "disagree": 0, "too_close_to_tell": 1}, "mean_difference": 0.555, "mean_absolute_difference_as_percent_of_the_mean_size": 555.0, "mean_absolute_difference_in_changes_between_members_as_percent_of_their_mean_size": null}}}, {"quantity": "the saddle's energy from the gas, in eV", "methods_and_checks": ["Plane-wave PAW DFT on slabs in the DFT code, with no zero-point terms. A learned potential proposed the structures, r²SCAN+rVV10 converged them, and any other method is a single point on those. This sort of step missed our check against measurements. Against 3 measured activation energies of hydrides' and HCl's sticking on Si(001) and Ge(001), with zero-point terms added and the lowest of our mechanisms for each, r²SCAN+rVV10 was off by 0.33 eV on average (98% of their mean size), and too low in each. On the same structures the error was 0.26 eV (77%) in HSE06-D3(BJ), 0.21 eV (62%) in rev-vdW-DF2, 0.19 eV (57%) in RPBE. An apparent activation energy of sticking is only a rough measure of the saddle's energy from the gas. RPBE has no dispersion term, so can put a state that dispersion binds, as it does a large adsorbed molecule, far too high. The methods' agreement is therefore also counted without it."], "members": [{"member": "GaAs, at two bonded surface atoms (bare Ga and bare As)", "r²SCAN+rVV10": -0.81, "HSE06-D3(BJ)": -0.99, "rev-vdW-DF2": -0.59, "RPBE": 0.74, "ωB97M-V": -0.81}, {"member": "InP, at two bonded surface atoms (bare In and bare P)", "note": "In its lowest product a fragment is also bonded to a further atom of the surface, and other members may have missed such a form.", "r²SCAN+rVV10": -0.9, "HSE06-D3(BJ)": -1.03, "rev-vdW-DF2": -0.63, "RPBE": 0.57, "ωB97M-V": -0.88}], "agreement": {"margin": 0.03, "all methods but RPBE": {"on_each_member's_sign": {"agree": 2, "disagree": 0}, "on_each_pair's_order": {"agree": 1, "disagree": 0}}, "all methods": {"on_each_member's_sign": {"agree": 0, "disagree": 2}, "on_each_pair's_order": {"agree": 1, "disagree": 0}}, "HSE06-D3(BJ) against r²SCAN+rVV10": {"on_each_member's_sign": {"agree": 2, "disagree": 0}, "on_each_pair's_order": {"agree": 1, "disagree": 0}, "mean_difference": -0.155, "mean_absolute_difference_as_percent_of_the_mean_size": 18.1, "mean_absolute_difference_in_changes_between_members_as_percent_of_their_mean_size": 55.6}, "rev-vdW-DF2 against r²SCAN+rVV10": {"on_each_member's_sign": {"agree": 2, "disagree": 0}, "on_each_pair's_order": {"agree": 1, "disagree": 0}, "mean_difference": 0.245, "mean_absolute_difference_as_percent_of_the_mean_size": 28.7, "mean_absolute_difference_in_changes_between_members_as_percent_of_their_mean_size": 55.6}, "ωB97M-V against r²SCAN+rVV10": {"on_each_member's_sign": {"agree": 2, "disagree": 0}, "on_each_pair's_order": {"agree": 1, "disagree": 0}, "mean_difference": 0.01, "mean_absolute_difference_as_percent_of_the_mean_size": 1.2, "mean_absolute_difference_in_changes_between_members_as_percent_of_their_mean_size": 22.2}, "RPBE against r²SCAN+rVV10": {"on_each_member's_sign": {"agree": 0, "disagree": 2}, "on_each_pair's_order": {"agree": 1, "disagree": 0}, "mean_difference": 1.51, "mean_absolute_difference_as_percent_of_the_mean_size": 176.6, "mean_absolute_difference_in_changes_between_members_as_percent_of_their_mean_size": 88.9}}}, {"quantity": "the adsorption energy, in eV", "methods_and_checks": ["Plane-wave PAW DFT on slabs in the DFT code, with no zero-point terms. A learned potential proposed the structures, r²SCAN+rVV10 converged them, and any other method is a single point on those. This sort of step missed our check against measurements. Against 3 measured activation energies of hydrides' and HCl's sticking on Si(001) and Ge(001), with zero-point terms added and the lowest of our mechanisms for each, r²SCAN+rVV10 was off by 0.33 eV on average (98% of their mean size), and too low in each. On the same structures the error was 0.26 eV (77%) in HSE06-D3(BJ), 0.21 eV (62%) in rev-vdW-DF2, 0.19 eV (57%) in RPBE. An apparent activation energy of sticking is only a rough measure of the saddle's energy from the gas. RPBE has no dispersion term, so can put a state that dispersion binds, as it does a large adsorbed molecule, far too high. The methods' agreement is therefore also counted without it."], "members": [{"member": "GaAs, at two bonded surface atoms (bare Ga and bare As)", "r²SCAN+rVV10": -0.89, "HSE06-D3(BJ)": -1.09, "rev-vdW-DF2": -0.76, "RPBE": 0.44, "ωB97M-V": -1.0}, {"member": "InP, at two bonded surface atoms (bare In and bare P)", "note": "In its lowest product a fragment is also bonded to a further atom of the surface, and other members may have missed such a form.", "r²SCAN+rVV10": -1.01, "HSE06-D3(BJ)": -1.16, "rev-vdW-DF2": -0.8, "RPBE": 0.39, "ωB97M-V": -1.05}], "agreement": {"margin": 0.03, "all methods but RPBE": {"on_each_member's_sign": {"agree": 2, "disagree": 0}, "on_each_pair's_order": {"agree": 1, "disagree": 0}}, "all methods": {"on_each_member's_sign": {"agree": 0, "disagree": 2}, "on_each_pair's_order": {"agree": 1, "disagree": 0}}, "HSE06-D3(BJ) against r²SCAN+rVV10": {"on_each_member's_sign": {"agree": 2, "disagree": 0}, "on_each_pair's_order": {"agree": 1, "disagree": 0}, "mean_difference": -0.175, "mean_absolute_difference_as_percent_of_the_mean_size": 18.4, "mean_absolute_difference_in_changes_between_members_as_percent_of_their_mean_size": 41.7}, "rev-vdW-DF2 against r²SCAN+rVV10": {"on_each_member's_sign": {"agree": 2, "disagree": 0}, "on_each_pair's_order": {"agree": 1, "disagree": 0}, "mean_difference": 0.17, "mean_absolute_difference_as_percent_of_the_mean_size": 17.9, "mean_absolute_difference_in_changes_between_members_as_percent_of_their_mean_size": 66.7}, "ωB97M-V against r²SCAN+rVV10": {"on_each_member's_sign": {"agree": 2, "disagree": 0}, "on_each_pair's_order": {"agree": 1, "disagree": 0}, "mean_difference": -0.075, "mean_absolute_difference_as_percent_of_the_mean_size": 7.9, "mean_absolute_difference_in_changes_between_members_as_percent_of_their_mean_size": 58.3}, "RPBE against r²SCAN+rVV10": {"on_each_member's_sign": {"agree": 0, "disagree": 2}, "on_each_pair's_order": {"agree": 1, "disagree": 0}, "mean_difference": 1.36, "mean_absolute_difference_as_percent_of_the_mean_size": 143.7, "mean_absolute_difference_in_changes_between_members_as_percent_of_their_mean_size": 58.3}}}, {"quantity": "the reaction energy, in eV", "methods_and_checks": ["Plane-wave PAW DFT on slabs in the DFT code, with no zero-point terms. A learned potential proposed the structures, r²SCAN+rVV10 converged them, and any other method is a single point on those. This sort of step missed our check against measurements. Against 3 measured activation energies of hydrides' and HCl's sticking on Si(001) and Ge(001), with zero-point terms added and the lowest of our mechanisms for each, r²SCAN+rVV10 was off by 0.33 eV on average (98% of their mean size), and too low in each. On the same structures the error was 0.26 eV (77%) in HSE06-D3(BJ), 0.21 eV (62%) in rev-vdW-DF2, 0.19 eV (57%) in RPBE. An apparent activation energy of sticking is only a rough measure of the saddle's energy from the gas. RPBE has no dispersion term, so can put a state that dispersion binds, as it does a large adsorbed molecule, far too high. The methods' agreement is therefore also counted without it."], "members": [{"member": "GaAs, at two bonded surface atoms (bare Ga and bare As)", "r²SCAN+rVV10": -1.57, "HSE06-D3(BJ)": -1.81, "rev-vdW-DF2": -1.2, "RPBE": 0.08, "ωB97M-V": -1.55}, {"member": "InP, at two bonded surface atoms (bare In and bare P)", "note": "In its lowest product a fragment is also bonded to a further atom of the surface, and other members may have missed such a form.", "r²SCAN+rVV10": -1.7, "HSE06-D3(BJ)": -1.9, "rev-vdW-DF2": -1.36, "RPBE": -0.09, "ωB97M-V": -1.64}], "agreement": {"margin": 0.03, "all methods but RPBE": {"on_each_member's_sign": {"agree": 2, "disagree": 0}, "on_each_pair's_order": {"agree": 1, "disagree": 0}}, "all methods": {"on_each_member's_sign": {"agree": 1, "disagree": 1}, "on_each_pair's_order": {"agree": 1, "disagree": 0}}, "HSE06-D3(BJ) against r²SCAN+rVV10": {"on_each_member's_sign": {"agree": 2, "disagree": 0}, "on_each_pair's_order": {"agree": 1, "disagree": 0}, "mean_difference": -0.22, "mean_absolute_difference_as_percent_of_the_mean_size": 13.5, "mean_absolute_difference_in_changes_between_members_as_percent_of_their_mean_size": 30.8}, "rev-vdW-DF2 against r²SCAN+rVV10": {"on_each_member's_sign": {"agree": 2, "disagree": 0}, "on_each_pair's_order": {"agree": 1, "disagree": 0}, "mean_difference": 0.355, "mean_absolute_difference_as_percent_of_the_mean_size": 21.7, "mean_absolute_difference_in_changes_between_members_as_percent_of_their_mean_size": 23.1}, "ωB97M-V against r²SCAN+rVV10": {"on_each_member's_sign": {"agree": 2, "disagree": 0}, "on_each_pair's_order": {"agree": 1, "disagree": 0}, "mean_difference": 0.04, "mean_absolute_difference_as_percent_of_the_mean_size": 2.4, "mean_absolute_difference_in_changes_between_members_as_percent_of_their_mean_size": 30.8}, "RPBE against r²SCAN+rVV10": {"on_each_member's_sign": {"agree": 1, "disagree": 1}, "on_each_pair's_order": {"agree": 1, "disagree": 0}, "mean_difference": 1.63, "mean_absolute_difference_as_percent_of_the_mean_size": 99.7, "mean_absolute_difference_in_changes_between_members_as_percent_of_their_mean_size": 30.8}}}]}